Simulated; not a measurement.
{"series": "Reduction of Ti(IV) with 3 × L, at a net charge of 0, to Ti(III), with no proton", "what_changes": "the ligand L", "about": "These values are gathered from the members' own records, and the series may have further members that aren't given here. A pair of members is compared in the methods that have both. The methods disagree on it if two put it in opposite orders, each by more than any stated margin, and it's otherwise too close to tell if one is within that margin. Signs are counted likewise. A percentage is null where the mean size is within the margin. Agreement between methods doesn't show that they're right.", "quantities": [{"quantity": "standard potential against the hydrogen electrode, in V, with 12 outer waters", "methods_and_checks": ["Single points in def2-TZVPD and SMD water, with any CCSD(T) in a local approximation (DLPNO) and near its basis limit, on B3LYP-D4's structures and vibrations of the lowest forms that a learned potential proposed, at 25 °C. Any CCSD(T) has ωB97M-V's outer waters. All methods share their arrangements, which scatter by about 6 kJ/mol a solute, so small differences between members may be chance. Against 76 potentials that were measured, or follow from measured constants, ωB97M-V's values with 12 outer waters were 0.20 V off on average (34% of their mean size), with a mean error of +0.12. The other methods' average misses were: PBE0-D3(BJ) 0.19, r²SCAN-D4 0.31, CCSD(T) 0.08 (on 12). Between like-charged cases that differ only in the ion or the ligand, the 104 changes were off by 35% of their measured mean size, and 96% of the 83 of 0.2 V or more had the right sign. Within one oxidation state, the 46 changes were off by 14% of their measured mean size, and 100% of the 35 of 0.2 V or more had the right sign. The check of ωB97M-V, whose marks were 0.3 V, 50% and 85%, was passed."], "members": [{"member": "chloride", "note": "[TiCl₃(OH)(H₂O)₂] + e⁻ ⇌ [TiCl₃(OH)(H₂O)₂]⁻.", "ωB97M-V": 0.27, "PBE0-D3(BJ)": 0.08, "r²SCAN-D4": -0.4}, {"member": "fluoride", "note": "[TiF₃(OH)(H₂O)₂] + e⁻ ⇌ [TiF₃(OH)(H₂O)₂]⁻.", "ωB97M-V": -0.13, "PBE0-D3(BJ)": -0.24, "r²SCAN-D4": -0.78}], "agreement": {"margin": 0.05, "all methods": {"on_each_member's_sign": {"agree": 1, "disagree": 1}, "on_each_pair's_order": {"agree": 1, "disagree": 0}}, "PBE0-D3(BJ) against ωB97M-V": {"on_each_member's_sign": {"agree": 2, "disagree": 0}, "on_each_pair's_order": {"agree": 1, "disagree": 0}, "mean_difference": -0.15, "mean_absolute_difference_as_percent_of_the_mean_size": 75.0, "mean_absolute_difference_in_changes_between_members_as_percent_of_their_mean_size": 20.0}, "r²SCAN-D4 against ωB97M-V": {"on_each_member's_sign": {"agree": 1, "disagree": 1}, "on_each_pair's_order": {"agree": 1, "disagree": 0}, "mean_difference": -0.66, "mean_absolute_difference_as_percent_of_the_mean_size": 330.0, "mean_absolute_difference_in_changes_between_members_as_percent_of_their_mean_size": 5.0}}}, {"quantity": "standard potential against the hydrogen electrode, in V, with no outer waters", "methods_and_checks": ["Single points in def2-TZVPD and SMD water, with any CCSD(T) in a local approximation (DLPNO) and near its basis limit, on B3LYP-D4's structures and vibrations of the lowest forms that a learned potential proposed, at 25 °C. Each species' form was chosen by ωB97M-V, allowing for outer waters, and so needn't be its lowest without them, or in another method. Against 76 potentials that were measured, or follow from measured constants, ωB97M-V's values with no outer waters were 0.47 V off on average (83% of their mean size), with a mean error of +0.43. The other methods' average misses were: PBE0-D3(BJ) 0.36, r²SCAN-D4 0.27, LC-ωPBE-D3(BJ) 0.44, CCSD(T) 0.29 (on 12). Between like-charged cases that differ only in the ion or the ligand, the 104 changes were off by 29% of their measured mean size, and 99% of the 83 of 0.2 V or more had the right sign. Within one oxidation state, the 46 changes were off by 18% of their measured mean size, and 100% of the 35 of 0.2 V or more had the right sign. The check of ωB97M-V, whose marks were 0.3 V, 50% and 85%, was missed."], "members": [{"member": "chloride", "note": "[TiCl₃(OH)(H₂O)₂] + e⁻ ⇌ [TiCl₃(OH)(H₂O)₂]⁻.", "ωB97M-V": 0.39, "PBE0-D3(BJ)": -0.02, "r²SCAN-D4": -0.46, "LC-ωPBE-D3(BJ)": 0.32}, {"member": "fluoride", "note": "[TiF₃(OH)(H₂O)₂] + e⁻ ⇌ [TiF₃(OH)(H₂O)₂]⁻.", "ωB97M-V": -0.55, "PBE0-D3(BJ)": -0.87, "r²SCAN-D4": -1.35, "LC-ωPBE-D3(BJ)": -0.63}], "agreement": {"margin": 0.05, "all methods": {"on_each_member's_sign": {"agree": 1, "disagree": 1}, "on_each_pair's_order": {"agree": 1, "disagree": 0}}, "PBE0-D3(BJ) against ωB97M-V": {"on_each_member's_sign": {"agree": 1, "disagree": 0, "too_close_to_tell": 1}, "on_each_pair's_order": {"agree": 1, "disagree": 0}, "mean_difference": -0.365, "mean_absolute_difference_as_percent_of_the_mean_size": 77.7, "mean_absolute_difference_in_changes_between_members_as_percent_of_their_mean_size": 9.6}, "r²SCAN-D4 against ωB97M-V": {"on_each_member's_sign": {"agree": 1, "disagree": 1}, "on_each_pair's_order": {"agree": 1, "disagree": 0}, "mean_difference": -0.825, "mean_absolute_difference_as_percent_of_the_mean_size": 175.5, "mean_absolute_difference_in_changes_between_members_as_percent_of_their_mean_size": 5.3}, "LC-ωPBE-D3(BJ) against ωB97M-V": {"on_each_member's_sign": {"agree": 2, "disagree": 0}, "on_each_pair's_order": {"agree": 1, "disagree": 0}, "mean_difference": -0.075, "mean_absolute_difference_as_percent_of_the_mean_size": 16.0, "mean_absolute_difference_in_changes_between_members_as_percent_of_their_mean_size": 1.1}}}]}